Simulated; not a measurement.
{"formula": "Sr3Ge2B6O16", "space_group": "P-1", "property": "Bader charges", "method": {"name": "r²SCAN, with Bader's analysis of the density", "program": "our DFT code", "known_error": "In our tests on over 100 crystals, our DFT code's and VASP's mean charges of an element differed by 0.01 e in the median, and by about 0.3 e at most, in perchlorates, where our DFT code's match a calculation with all the electrons."}, "notes": ["Sites are numbered by element in the order of the structure's list, and are given only where an element's atoms differ by 0.05 e or more.", "A Bader charge is not an oxidation state: in a salt it's usually smaller, and in an alloy it also counts how the atoms share the space.", "Our own script averages the atoms' charges, and gives any maximum of the density on a bond between two like atoms of a non-metal or metalloid to those atoms.", "The remaining notes are on the crystal's structure and ground state.", "The gap in r²SCAN is typically 20 to 30% too narrow, by our tests."], "structure": {"cell": {"a": 5.005, "b": 7.344, "c": 8.482, "alpha": 76.51, "beta": 77.21, "gamma": 89.74}, "sites": [["Sr", "1a", 0, 0, 0], ["Sr", "2i", 0.0968, 0.593, 0.7575], ["Ge", "2i", 0.2991, 0.1856, 0.553], ["B", "2i", 0.2706, 0.7422, 0.3043], ["B", "2i", 0.46, 0.3116, 0.9606], ["B", "2i", 0.461, 0.0902, 0.2409], ["O", "2i", 0.0293, 0.3075, 0.6406], ["O", "2i", 0.1869, 0.3216, 0.9884], ["O", "2i", 0.2662, 0.1829, 0.3534], ["O", "2i", 0.2934, 0.9641, 0.6886], ["O", "2i", 0.3307, 0.9347, 0.2044], ["O", "2i", 0.3749, 0.6112, 0.1974], ["O", "2i", 0.387, 0.704, 0.4541], ["O", "2i", 0.4089, 0.7722, 0.9147]], "relaxed_in": "r²SCAN", "starting_structure": "a measured one from the Crystallography Open Database"}, "values": {"mean_charges_e": {"Sr": 1.69, "Ge": 2.5, "B": 2.43, "O": -1.54}, "charges_of_unlike_sites_e": {"O1": -1.45, "O2": -1.6, "O3": -1.44, "O4": -1.46, "O5": -1.64, "O6": -1.64, "O7": -1.45, "O8": -1.64}, "mean_basin_volumes_Å3": {"Sr": 16.6, "Ge": 7.6, "B": 1.3, "O": 13.9}}, "ground_state": {"method": "r²SCAN", "program": "our DFT code", "energy_above_hull_meV_per_atom": 0, "magnetic_order": "none"}, "run_times": {"this_property": ["Our DFT code, r²SCAN single point with Bader charges (27 atoms, 140 k-points): 26 s on 16 vCPUs (AMD EPYC)."]}}